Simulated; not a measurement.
{"formula": "Ca4SbNSe", "space_group": "Cmcm", "property": "orbital make-up of the electronic states", "method": {"name": "r²SCAN+rVV10, with Löwdin's projections of the states", "program": "our DFT code", "known_error": "In our tests on 61 crystals, our DFT code and VASP agreed within 0.05 eV on a centre and 1 point on a share nine times in ten, but another choice of orbitals often changes a share by 10 to 60% of itself, and typically moves a centre by 0.1 eV, or by 0.3 for an early metal's d and 0.7 for a metal's p."}, "notes": ["Our DFT code projects the states on free atoms' orbitals, made orthogonal by Löwdin's method, and our own script averages over energy, so counts and shares are approximate.", "A shell's centre is the mean energy of the middle 80% of its filled states, over all its element's atoms, and its marks are the means around their 10% and 90% points. Its count includes its share of the bonds, so a formally empty shell has one too.", "What a shell has below the lowest energy that is counted, as in the 2s bands of N, O and F, is left out, so its count can be short.", "Energies are from the valence-band top, and states are counted down to −12 eV, or −17 for Sb 5s. A shell may have gaps between its marks, so its centre is a mean and needn't be a level. Weight in a distant band can pull a mark far out, and the centre too.", "The shares of the highest filled and the lowest empty state are means over any states that are degenerate with them. Those within 0.3 eV can differ, since a flatter band nearby can outweigh that state.", "The rest of the states lies in shells that aren't named, such as most elements' outer s, or in no orbital, as between the atoms. Most metals' empty p shells aren't projected on, so their neighbours' counts and shares take in part of that weight.", "The empty d shell of Ca is projected on for the shares, and not for the counts.", "The d shell of Ca is wide enough to take in part of the neighbours' states, so its weight in the filled states can be too high.", "These states are calculated without spin–orbit coupling, which would split Sb 5p and Se 4p.", "The remaining notes are on the crystal's structure and ground state.", "Without spin–orbit coupling, a narrow gap in r²SCAN+rVV10 of a compound of Sb, Te, Hg or Tl can be too wide as well as too narrow."], "structure": {"cell": {"a": 6.639, "b": 15.485, "c": 6.658}, "sites": [["Ca", "4c", 0, 0.0892, 0.25], ["Ca", "4c", 0, 0.4074, 0.25], ["Ca", "8d", 0.25, 0.25, 0], ["Sb", "4c", 0, 0.6064, 0.25], ["N", "4c", 0, 0.2472, 0.25], ["Se", "4c", 0, 0.8887, 0.25]], "relaxed_in": "r²SCAN+rVV10", "starting_structure": "a calculated one from the Alexandria database"}, "values": {"filled_shells": {"Sb 5s": {"electrons_per_atom": 1.7, "centre_eV": -8.45, "lower_mark_eV": -8.6, "upper_mark_eV": -7.9}, "Sb 5p": {"electrons_per_atom": 5.0, "centre_eV": -1.46, "lower_mark_eV": -2.6, "upper_mark_eV": -0.8}, "N 2p": {"electrons_per_atom": 4.9, "centre_eV": -1.53, "lower_mark_eV": -2.5, "upper_mark_eV": -0.7}, "Se 4p": {"electrons_per_atom": 5.4, "centre_eV": -3.16, "lower_mark_eV": -3.7, "upper_mark_eV": -1.9}}, "shares_within_0.3_eV_of_the_valence_band_top_percent": {"N 2p": 45, "Sb 5p": 37, "Ca 3d": 8, "Se 4p": 6, "the rest": 3}, "shares_within_0.3_eV_of_the_conduction_band_bottom_percent": {"Ca 3d": 86, "Sb 5p": 2, "Se 4p": 1, "the rest": 11}, "shares_of_the_highest_filled_state_percent": {"N 2p": 49, "Sb 5p": 39, "Se 4p": 7, "Ca 3d": 2, "the rest": 3}, "shares_of_the_lowest_empty_state_percent": {"Ca 3d": 89, "the rest": 11}}, "ground_state": {"method": "r²SCAN+rVV10", "program": "our DFT code", "energy_above_hull_meV_per_atom": 83, "magnetic_order": "none"}, "run_times": {"this_property": ["Our DFT code, r²SCAN+rVV10 single point with density of states, 2 runs (14 atoms, 4×4×4 k-mesh, 9×9×9 k-mesh for the density of states): 34 to 45 s each on 16 vCPUs (AMD EPYC).", "Of these, the runs added for the analysis of the shells (methods run: r²SCAN+rVV10) used 9.1 vCPU-minutes.", "Of these, the runs added for the analysis of the band edges (methods run: r²SCAN+rVV10) used 12 vCPU-minutes.", "A calculation may also rest on runs that weren't added for it."]}}